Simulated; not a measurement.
{"formula": "CaMnF6", "space_group": "Fm-3m", "property": "refractive index and optical absorption", "method": {"name": "r²SCAN+U by independent particles, moved to HSE06's gap, without excitons, local fields, phonons or spin–orbit coupling", "program": "dft", "known_error": "We have no test on magnets, and in our tests on 54 other crystals with direct gaps over 1.2 eV, it missed the refractive index measured below the gap by 3% on average."}, "notes": ["In a magnet one shift for all transitions is crude, and those within an ion's own shell, which colour many such crystals, are missing.", "The onsets share the error of HSE06's gap. In our tests on 44 magnetic insulators of 3d metals, HSE06 missed the measured gap, mostly an edge of absorption, by 0.7 eV on average, and was usually too wide.", "The remaining notes are on the crystal's structure and ground state.", "In our tests on five chlorides and bromides, the gap in r²SCAN with a U was up to 1.5 eV too narrow. We have tested no fluoride, whose gap may be several eV too narrow.", "r²SCAN+U can choose the wrong magnetic order, or give one to a crystal that really has none."], "caution": "Some of these results are doubtful; see the notes after them.", "structure": {"cell": {"a": 8.097}, "sites": [["Ca", "4a", 0, 0, 0], ["Mn", "4b", 0.5, 0.5, 0.5], ["F", "24e", 0.277, 0, 0]], "relaxed_in": "r²SCAN+U (U = 1.7 eV on Mn)", "starting_structure": "a calculated one from the Alexandria database"}, "values": {"refractive_index_at_long_wavelengths": 1.47, "electronic_permittivity": 2.17, "refractive_index_at_589_nm": 1.49, "abbe_number": 39, "onset_of_direct_absorption_at_1_per_μm_eV": 6.36, "onset_above_band_gap_eV": 0.85, "onset_of_direct_absorption_at_10_per_μm_eV": 6.41, "direct_absorption_at_589_nm_per_μm": 0, "efficiency_of_an_ideal_solar_cell_0.5_μm_thick_by_direct_absorption_percent": 0.0}, "ground_state": {"method": "r²SCAN+U", "program": "dft", "energy_above_hull_meV_per_atom": 12, "magnetic_order": "antiferromagnetic"}, "notes_on_the_results": {"notes": ["Every transition is moved up by 1.65 eV, which makes the least direct gap 5.50 eV, as in HSE06. That is also its band gap.", "The transition across r²SCAN+U's least direct gap is forbidden or nearly so: its Kane energy 2|p|²/m is under 0.01 eV. The first transition at that point whose mean Kane energy is 1 eV or more lies 1.66 eV higher.", "Direct absorption that is under 1 per μm, but can still matter in a thick piece, begins at the least direct gap of 5.50 eV.", "Some polarisation reaches 1 per μm at 5.91 eV, but from 5.96 to 6.35 eV none does, and only at 6.36 eV do they all. In between, the strongest absorption falls back to 0.10 per μm, at 6.31 eV.", "Up to 13 eV, the mean ε₂, smoothed by 0.1 eV, has peaks of 3.7 at 7.2 eV, 4.9 at 8.2 eV, 3.0 at 9.7 eV and 1.2 at 12.7 eV.", "A weaker band lies below the main absorption, and the onset at 1 per μm may be either's.", "The remaining notes are on the crystal's structure and ground state.", "The crystal lies 12 meV per atom above another structure of this formula, one from the Materials Project in space group R-3."]}, "run_times": {"this_property": ["HSE06 single point with band energies (16 atoms, 32 k-points, bands at 2 k-points, spin-polarised): 48 s on 16 vCPUs (Intel Xeon).", "r²SCAN+U single point with independent-particle optics (16 atoms, 216 k-points, 142 bands, k·p interpolation between the k-points, spin-polarised): 48 s on 16 vCPUs (Intel Xeon).", "r²SCAN+U single point with independent-particle optics (16 atoms, 216 k-points, 1 k-point for the optics, 51 empty bands, spin-polarised): 32 s on 16 vCPUs (Intel Xeon).", "Together these used 34 vCPU-minutes."]}}